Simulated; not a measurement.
{"formula": "Rb2WI2Br4", "space_group": "I4/mmm", "property": "orbital make-up of the electronic states", "method": {"name": "r²SCAN+U+rVV10 (U = 3 eV on W), with Löwdin's projections of the states", "program": "our DFT code", "known_error": "In our tests on eleven compounds of Cr to Ni, VASP's U, which acts on other orbitals than our DFT code's, gave the d states 1 to 9 points more of the valence edge, in one made the lowest empty state another band's, and moved the d states' centre up by up to 0.4 eV and the anion's p down by up to 0.6 in the five where those were compared, while another choice of orbitals often changes a share by 10 to 60% of itself."}, "notes": ["Our DFT code projects the states on free atoms' orbitals, made orthogonal by Löwdin's method, and our own script averages over energy, so counts and shares are approximate.", "A shell's centre is the mean energy of the middle 80% of its filled states, over all its element's atoms, and its marks are the means around their 10% and 90% points. Its count includes its share of the bonds, so a formally empty shell has one too.", "Energies are from the valence-band top, and states are counted down to −17 eV. A shell may have gaps between its marks, so its centre is a mean and needn't be a level. Weight in a distant band can pull a mark far out, and the centre too.", "The U lowers the filled states of the shell that it acts on and raises the empty ones, so these figures depend on its size.", "The shares of the highest filled and the lowest empty state are means over any states that are degenerate with them. Those within 0.3 eV can differ, since a flatter band nearby can outweigh that state.", "The rest of the states lies in shells that aren't named, such as most elements' outer s, or in no orbital, as between the atoms. Most metals' empty p shells aren't projected on, so their neighbours' counts and shares take in part of that weight.", "These states are calculated without spin–orbit coupling, which would split Br 4p, I 5p, Rb 4p and W 5d.", "The remaining notes are on the crystal's structure and ground state.", "The magnetic orders were compared without spin–orbit coupling, which is strong on W, and can change which is lowest.", "r²SCAN+U+rVV10 can choose the wrong magnetic order, or give one to a crystal that really has none."], "caution": "The crystal's structure or ground state is in some doubt; see the notes after the results.", "structure": {"cell": {"a": 7.48, "c": 11.292}, "sites": [["Rb", "4d", 0, 0.5, 0.25], ["W", "2a", 0, 0, 0], ["I", "4e", 0, 0, 0.2478], ["Br", "8h", 0.2402, 0.2402, 0]], "relaxed_in": "r²SCAN+U+rVV10 (U = 3 eV on W)", "starting_structure": "a calculated one, made by putting other elements into a structure from the Materials Project or the Crystallography Open Database and relaxing it with the learned potential PET-OMat"}, "values": {"filled_shells": {"Rb 4p": {"electrons_per_atom": 6.0, "centre_eV": -9.82, "lower_mark_eV": -9.9, "upper_mark_eV": -9.8}, "W 5d": {"electrons_per_atom": 4.4, "centre_eV": -3.02, "lower_mark_eV": null, "upper_mark_eV": -0.4}, "I 5p": {"electrons_per_atom": 5.4, "centre_eV": -1.16, "lower_mark_eV": -3.0, "upper_mark_eV": -0.2}, "Br 4p": {"electrons_per_atom": 5.4, "centre_eV": -2.06, "lower_mark_eV": -3.8, "upper_mark_eV": -0.6}}, "shares_within_0.3_eV_of_the_valence_band_top_percent": {"I 5p": 53, "Br 4p": 30, "W 5d": 16, "the rest": 2}, "shares_within_0.3_eV_of_the_conduction_band_bottom_percent": {"W 5d": 74, "Br 4p": 22, "the rest": 3}, "shares_of_the_highest_filled_state_percent": {"I 5p": 56, "Br 4p": 42, "W 5d": 1}, "shares_of_the_lowest_empty_state_percent": {"W 5d": 77, "Br 4p": 18, "the rest": 5}}, "ground_state": {"method": "r²SCAN+U+rVV10", "program": "our DFT code", "energy_above_hull_meV_per_atom": 7, "magnetic_order": "antiferromagnetic"}, "notes_on_the_results": {"notes": ["Part of W 5d lies far down, among the s bands, which pull its lower mark down to −6.3 eV, so that isn't given as a value.", "The highest energy at which Rb 4p holds most of the states is −9.71 eV, and the next band begins 4.80 eV above that.", "The remaining notes are on the crystal's structure and ground state.", "The crystal's relaxation began in space group Fmmm with 9 atoms in the primitive cell, and ended within 0.03 Å of the higher symmetry of space group I4/mmm.", "The electrons with a U may settle in several states, and this is the lowest that a search found in this cell.", "The gap in r²SCAN+U+rVV10 may be too narrow, but a U on Mo or W can also open a gap in a crystal that is really a metal."]}, "run_times": {"this_property": ["Our DFT code, r²SCAN+U+rVV10 single point with density of states (18 atoms, 48 k-points, 320-point k-mesh for the density of states, spin-polarised): 67 s on 16 vCPUs (Intel Xeon)."]}}